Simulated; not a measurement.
{"material": "amorphous C₈₇H₁₃ at 2.854 g/cm³", "family": "covalent amorphous films", "design": {"base": "C", "second": "H", "second_percent": 13, "third": null, "third_percent": 0, "fourth": null, "fourth_percent": 0, "packing": 89}, "nominal_atomic_percent": {"C": 87.0, "H": 13.0}, "method": "One cell of this glass, which learned potentials quenched from the melt and DFT then relaxed. One cell's values scatter about the glass's. Springs hindered gas molecules from forming while it was hot, and where there is Si they also hinder any O from bonding to C or H. The density is an input. So fast a quench leaves far more dangling bonds than a real film has, and the composition may really crystallise or unmix. VASP then calculated the cells in r²SCAN+rVV10 at one k-point, without spin. A cell counts as relaxed if no force is over 0.15 eV/Å. A learned potential proposes how the ions follow a strain or a field, and directions in which it slides are pinned. That can leave one cell's modulus a fifth too high. The moduli are Voigt's averages, an upper bound. Neighbours are counted within 0.4 Å of the sum of their covalent radii but not across four-membered rings, and their means are over the atoms other than hydrogen. The mean bond length averages each kind of bond's median, and leaves out bonds to hydrogen. The formation energy is from the elements' crystals and molecules, whose runs had their own cutoff and k-meshes, with no correction. The electrons' responses are plain r²SCAN's. The spectrum is of independent electrons on a finer mesh, with the empty bands raised by HSE06's shift. The index is at 633 nm, from ε∞ in a finite field, with that spectrum's dispersion. A defect's absorption can pull a cell's index below √ε∞.", "check_against_measurements": {"summary": "Against measurements on deposited films, at their measured densities, this method's mean error, and its root-mean-square error in a change, were: Young's modulus 15% high and 31% (9 cases, and 4 with no value); index 31% high and 76% (10 cases, and 7 with no value); dielectric constant κ 4% low and 23% (13 cases, and 1 with no value). Over amorphous materials of all sorts, they were 1% high and 2% for 50 bond lengths, and 1% high and 13% for 53 coordination numbers. The index did no better than predicting no change. No formation energy or thermal conductivity was compared.", "properties": {"Young's modulus": {"bar": "missed, with an error in a change of 31%, against a bar of 22% and 143% for predicting no change", "least_change_taken_as_resolved": "37%"}, "dielectric constant κ": {"bar": "missed, with an error in a change of 23%, against a bar of 15% and 40% for predicting no change", "least_change_taken_as_resolved": "27%"}, "mean bond length": {"bar": "missed, with an error in a change of 2.7% among films, against a bar of 2% and 22% for predicting no change", "least_change_taken_as_resolved": "4%"}, "mean coordination number": {"bar": "missed, with an error in a change of 13% (15% among films), against a bar of 10% and 69% for predicting no change", "least_change_taken_as_resolved": "17%"}}, "failed": {"refractive index": "an error in a change of 76%, against a bar of 3.5% and 18% for predicting no change"}}, "atoms_in_the_cell": {"C": 95, "H": 14}, "density_g_per_cm3": 2.854, "youngs_modulus_gpa": 594.939, "mean_coordination": 3.684, "mean_bond_length_angstrom": 1.522, "formation_energy_ev_per_atom": 0.464, "pressure_gpa": 6.005, "bulk_modulus_gpa": 305.235, "shear_modulus_gpa": 253.134, "hse06_gap_between_levels_at_gamma_ev": 0.601, "failures": ["It gave no response to a field. Its ε∞ was very uneven or far too large, as a level in the gap can make it, and is left out."], "structure_from_the_learned_potential": {"cubic_cell_side_angstrom": 8.759, "positions_angstrom": {"C": [[6.517, 2.245, 6.056], [5.498, 7.111, 1.514], [7.198, 3.212, 3.864], [3.196, 7.608, 0.739], [6.071, 4.931, 2.599], [8.386, 3.93, 5.847], [3.332, 4.681, 1.596], [2.761, 0.424, 7.532], [2.062, 4.301, 7.607], [6.665, 0.887, 5.426], [2.076, 5.993, 5.562], [1.423, 5.623, 4.23], [7.733, 3.637, 8.736], [5.465, 5.118, 0.16], [3.421, 5.234, 5.271], [4.017, 6.938, 1.613], [3.658, 2.448, 5.24], [6.835, 8.406, 6.288], [1.172, 0.869, 3.028], [7.859, 3.462, 1.449], [2.549, 1.353, 5.152], [7.707, 0.988, 1.073], [2.846, 2.17, 1.439], [1.244, 0.558, 7.992], [0.944, 8.462, 0.384], [1.302, 3.607, 2.671], [7.902, 2.63, 6.54], [4.164, 5.012, 6.554], [0.696, 3.257, 4.972], [8.616, 5.117, 6.798], [6.029, 2.965, 4.825], [1.884, 2.747, 7.268], [0.55, 2.177, 2.772], [7.687, 4.969, 8.092], [8.629, 7.637, 2.279], [1.608, 4.083, 4.111], [0.23, 5.64, 1.365], [1.348, 5.45, 6.889], [5.088, 2.224, 0.634], [7.432, 7.594, 0.008], [2.01, 7.614, 5.446], [8.335, 8.373, 0.989], [4.174, 2.34, 6.674], [3.089, 3.856, 4.597], [5.939, 1.912, 8.327], [4.203, 6.002, 4.034], [8.437, 2.386, 4.046], [8.557, 8.555, 4.544], [6.205, 5.001, 7.716], [5.493, 2.555, 2.031], [0.217, 4.397, 1.886], [2.472, 0.694, 3.656], [0.236, 0.226, 6.905], [0.052, 1.491, 6.084], [8.177, 2.481, 7.971], [0.895, 2.1, 8.19], [5.935, 7.995, 2.66], [5.936, 7.709, 0.228], [7.466, 4.414, 4.753], [7.829, 7.583, 5.355], [4.659, 2.082, 2.971], [4.879, 2.1, 4.393], [2.933, 0.065, 6.049], [5.479, 5.261, 3.824], [5.473, 2.194, 7.04], [5.413, 7.895, 6.587], [2.542, 3.583, 1.844], [4.11, 4.81, 0.262], [3.202, 1.987, 7.676], [4.09, 7.543, 4.284], [1.087, 6.756, 1.943], [5.332, 0.637, 4.71], [3.383, 5.964, 2.573], [0.293, 8.578, 3.233], [7.301, 1.303, 8.397], [5.024, 8.05, 8.018], [6.013, 4.53, 5.072], [3.662, 8.286, 8.359], [8.077, 1.136, 4.85], [4.385, 8.424, 5.599], [1.373, 2.18, 5.813], [3.477, 1.311, 2.58], [0.541, 8.004, 5.751], [1.786, 7.602, 0.952], [6.649, 3.533, 2.461], [7.765, 6.016, 0.462], [5.172, 8.328, 3.674], [2.584, 7.844, 3.984], [3.752, 2.155, 0.311], [3.476, 4.724, 7.749], [2.057, 6.52, 3.116], [6.182, 5.708, 1.333], [8.366, 2.118, 1.702], [5.549, 4.923, 6.472], [7.633, 8.68, 7.547]], "H": [[1.077, 2.441, 0.427], [7.838, 7.01, 2.666], [6.733, 0.898, 1.563], [0.389, 5.902, 4.219], [5.439, 6.819, 6.471], [1.631, 4.355, 8.605], [3.683, 3.864, 3.696], [3.789, 0.438, 2.015], [1.453, 6.282, 7.595], [6.811, 8.582, 2.582], [1.966, 1.599, 1.219], [8.15, 5.965, 6.339], [7.867, 5.253, 4.222], [7.467, 6.682, 4.897]]}}, "structure_relaxed_by_dft": {"cubic_cell_side_angstrom": 8.759, "positions_angstrom": {"C": [[6.548, 2.265, 6.052], [5.514, 7.146, 1.528], [7.215, 3.221, 3.867], [3.195, 7.604, 0.741], [6.09, 4.954, 2.598], [8.398, 3.916, 5.844], [3.325, 4.683, 1.601], [2.783, 0.45, 7.538], [2.055, 4.309, 7.606], [6.677, 0.887, 5.428], [2.055, 5.982, 5.551], [1.414, 5.615, 4.206], [7.458, 3.455, 8.706], [5.418, 5.19, 0.139], [3.402, 5.233, 5.253], [4.016, 6.967, 1.625], [3.683, 2.438, 5.261], [6.844, 8.402, 6.281], [1.184, 0.829, 3.0], [7.812, 3.391, 1.438], [2.57, 1.352, 5.175], [7.679, 0.934, 1.028], [2.878, 2.152, 1.437], [1.27, 0.57, 8.001], [0.953, 8.458, 0.377], [1.286, 3.563, 2.634], [7.941, 2.618, 6.525], [4.13, 5.066, 6.54], [0.71, 3.248, 4.964], [8.582, 5.078, 6.828], [6.045, 2.973, 4.832], [1.92, 2.754, 7.275], [0.54, 2.125, 2.754], [7.586, 4.899, 8.087], [8.584, 7.637, 2.247], [1.607, 4.068, 4.082], [0.18, 5.593, 1.38], [1.315, 5.44, 6.897], [5.125, 2.319, 0.675], [7.421, 7.58, 8.735], [2.019, 7.604, 5.461], [8.332, 8.345, 0.948], [4.233, 2.348, 6.701], [3.096, 3.848, 4.591], [6.147, 2.343, 8.404], [4.193, 6.006, 4.039], [8.461, 2.372, 4.047], [8.6, 8.517, 4.557], [6.148, 5.078, 7.688], [5.479, 2.606, 2.073], [0.188, 4.326, 1.835], [2.453, 0.698, 3.707], [0.25, 0.226, 6.915], [0.081, 1.487, 6.073], [8.236, 2.431, 7.955], [0.927, 2.125, 8.201], [5.949, 8.002, 2.683], [5.953, 7.79, 0.252], [7.474, 4.415, 4.758], [7.84, 7.562, 5.372], [4.661, 2.086, 3.0], [4.892, 2.094, 4.417], [2.944, 0.067, 6.061], [5.491, 5.273, 3.814], [5.527, 2.361, 7.065], [5.418, 7.92, 6.608], [2.537, 3.572, 1.814], [4.08, 4.848, 0.255], [3.241, 1.999, 7.688], [4.088, 7.54, 4.295], [1.069, 6.721, 1.917], [5.332, 0.634, 4.725], [3.379, 5.957, 2.572], [0.278, 8.548, 3.217], [7.344, 1.288, 8.368], [5.028, 8.112, 8.03], [6.007, 4.535, 5.069], [3.669, 8.31, 8.362], [8.1, 1.127, 4.841], [4.393, 8.425, 5.609], [1.402, 2.177, 5.816], [3.47, 1.315, 2.603], [0.55, 7.992, 5.78], [1.774, 7.545, 0.911], [6.656, 3.546, 2.478], [7.697, 5.953, 0.477], [5.172, 8.333, 3.684], [2.583, 7.844, 4.001], [3.826, 2.133, 0.325], [3.454, 4.767, 7.736], [2.047, 6.516, 3.105], [6.186, 5.735, 1.307], [8.303, 2.029, 1.707], [5.515, 4.977, 6.448], [7.63, 8.678, 7.534]], "H": [[1.106, 2.485, 0.435], [7.797, 7.005, 2.64], [6.645, 0.746, 1.408], [0.376, 5.887, 4.184], [5.438, 6.84, 6.526], [1.632, 4.343, 8.61], [3.7, 3.844, 3.69], [3.799, 0.431, 2.059], [1.425, 6.281, 7.591], [6.828, 8.601, 2.631], [2.023, 1.556, 1.194], [8.11, 5.936, 6.389], [7.862, 5.261, 4.226], [7.482, 6.645, 4.94]]}}, "run_times": ["melt and quenches on learned NEPs in LAMMPS, and an anneal on PET-MAD-S 1.6, 6 runs (108 to 109 atoms): 5,824 to 6,145 s each on 4 vCPUs (AMD EPYC).", "r²SCAN+rVV10 relaxation in VASP, 6 runs (108 to 109 atoms): 216 to 2,409 s each on 16 vCPUs (AMD EPYC, Intel Xeon).", "r²SCAN response to a field in VASP, 2 runs (108 to 109 atoms): 580 to 653 s each on 16 vCPUs (AMD EPYC, Intel Xeon).", "r²SCAN+rVV10 force constants in VASP, 2 runs (108 to 109 atoms): 316 to 394 s each on 16 vCPUs (Intel Xeon).", "r²SCAN+rVV10 elastic constants in VASP, 6 runs (108 to 109 atoms): 482 to 1,308 s each on 16 vCPUs (AMD EPYC, Intel Xeon).", "HSE06 levels in VASP, 4 runs (108 to 109 atoms): 65 to 335 s each on 16 vCPUs (AMD EPYC, Intel Xeon).", "r²SCAN optical spectrum in VASP, 4 runs (108 to 109 atoms): 216 to 392 s each on 16 vCPUs (AMD EPYC, Intel Xeon).", "r²SCAN response to a field in VASP, with no result, 2 runs: 39 to 65 s each on 16 vCPUs (AMD EPYC, Intel Xeon)."]}